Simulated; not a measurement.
{"formula": "Ti4MoNi", "space_group": "P4/mmm", "property": "relaxed structure and formation energy", "method": {"name": "r²SCAN", "program": "dft", "known_error": "On alloys and other crystals with few anions or none in our tests, it missed measured formation enthalpies by 0.05 eV per atom and volumes by 1.5% on average. Its competing phases and elements may have used any of our builds. Put on one zero, their energies agreed within 0.13 meV per atom in nine of ten, but about one magnetic run in fifty ended in another state."}, "notes": ["A learned potential took the relaxation's first steps, and DFT finished it. No distortion of lower symmetry was looked for, except any that an order of spins or orbitals brings, so the crystal may be unstable against one.", "The hull is built from a list of measured and predicted phases of these elements, in the same method. Most of those were relaxed by a learned potential and then loosely by DFT, which in a few left the potential's cell as it was.", "In our tests the cohesive energies of 22 transition metals missed by 0.4 eV per atom on average, and a compound carries its elements' errors in proportion.", "The states at the Fermi level are averaged over about 0.1 eV.", "A label such as Ti1 counts that element's sites, in the structure's order.", "The formation energy is relative to ω-Ti (lower in r²SCAN than its usual form), bcc Mo and ferromagnetic fcc Ni.", "Our list of phases has no other structure of this formula, so none was compared."], "structure": {"cell": {"a": 3.115, "c": 9.469}, "sites": [["Ti", "2g", 0, 0, 0.3473], ["Ti", "2h", 0.5, 0.5, 0.1613], ["Mo", "1a", 0, 0, 0], ["Ni", "1d", 0.5, 0.5, 0.5]], "relaxed_in": "r²SCAN", "before_relaxation": {"source": "a calculated one from the Alexandria database", "space_group": "P4/mmm", "cell": {"a": 3.131, "c": 9.484}, "sites": [["Ti", "2g", 0, 0, 0.3462], ["Ti", "2h", 0.5, 0.5, 0.1626], ["Mo", "1a", 0, 0, 0], ["Ni", "1d", 0.5, 0.5, 0.5]]}}, "values": {"formation_energy_eV_per_atom": -0.117, "energy_above_hull_meV_per_atom": 68, "cohesive_energy_eV_per_atom": 4.95, "band_gap_eV": 0.0, "states_at_fermi_level_per_eV_per_atom": 1.37, "unenhanced_sommerfeld_coefficient_mJ_per_K2_per_mol_of_atoms": 3.22, "density_g_per_cm3": 6.25, "volume_Å3_per_atom": 15.32, "magnetic_order": "none", "dimensions_of_bonding": 3, "is_polar": false, "nearest_neighbours_Å": {"Ti–Ni": 2.64, "Ti–Mo": 2.68}, "neighbours": {"Ti1": "4 Ni at 2.64 Å, 9 Ti (4 at 2.82, 1 at 2.89 and 4 at 3.12 Å) and 1 Mo at 3.29 Å", "Ti2": "4 Mo at 2.68 Å, 9 Ti (4 at 2.82, 1 at 3.06 and 4 at 3.12 Å) and 1 Ni at 3.21 Å", "Mo": "10 Ti (8 at 2.68 and 2 at 3.29 Å) and 4 Mo at 3.12 Å", "Ni": "10 Ti (8 at 2.64 and 2 at 3.21 Å) and 4 Ni at 3.12 Å"}, "lowest_mixture_of_other_formulas": [{"formula": "Ti2MoNi", "space_group": "Fm-3m", "share_of_atoms": 0.667, "formation_energy_eV_per_atom": -0.278, "structure_is_from": "the Materials Project"}, {"formula": "Ti", "share_of_atoms": 0.333}], "energy_above_that_mixture_meV_per_atom": 68}, "notes_on_the_results": {"notes": ["No lower state came from starting with parallel or opposed spins."]}, "run_times": {"relaxation_and_ground_state": ["The learned potential PET-OMat, first guess at the structure, which DFT may not use (6 atoms): 7 s on 4 vCPUs (Intel Xeon).", "r²SCAN single point, 20 runs: from 6 s (6 atoms, 392 k-points, light settings) to 46 s (12 atoms, 200 k-points, spin-polarised, light settings) on 4 vCPUs (Intel Xeon), summing to 6.9 min.", "r²SCAN relaxation (6 atoms, 392 k-points, 5 steps): 27 s on 4 vCPUs (Intel Xeon).", "r²SCAN single point with band energies (6 atoms, 486 k-points, bands at 234 k-points): 33 s on 4 vCPUs (Intel Xeon).", "Together these used 32 vCPU-minutes."]}}